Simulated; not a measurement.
{"formula": "Pt3IrO8", "space_group": "P6_3mc", "property": "Bader charges", "method": {"name": "r²SCAN, with Bader's analysis of the density", "program": "our DFT code", "known_error": "In our tests on over 100 crystals, our DFT code's and VASP's mean charges of an element differed by 0.01 e in the median, and by about 0.3 e at most, in perchlorates, where our DFT code's match a calculation with all the electrons."}, "notes": ["Sites are numbered by element in the order of the structure's list, and are given only where an element's atoms differ by 0.05 e or more.", "A Bader charge is not an oxidation state: in a salt it's usually smaller, and in an alloy it also counts how the atoms share the space.", "Our own script averages the atoms' charges, and gives any maximum of the density on a bond between two like atoms of a non-metal or metalloid to those atoms.", "The values leave out spin–orbit coupling.", "The remaining notes are on the crystal's structure and ground state.", "The ground state's two gaps alone don't show whether spin–orbit coupling has inverted the bands.", "With spin–orbit coupling a gap in r²SCAN is usually too narrow, unless the bands are inverted, so it needn't be nearer the real one than the gap without.", "The magnetic orders were compared without spin–orbit coupling, which is strong on Ir, and can change which is lowest.", "r²SCAN can choose the wrong magnetic order, or give one to a crystal that really has none."], "caution": "The crystal's structure or ground state is in some doubt; see the notes after the results.", "values": {"mean_charges_e": {"Pt": 1.62, "Ir": 1.78, "O": -0.83}, "charges_of_unlike_sites_e": {"O1": -0.8, "O2": -0.8, "O3": -0.87, "O4": -0.81}, "mean_basin_volumes_Å3": {"Pt": 12.8, "Ir": 13.0, "O": 11.5}}, "structure": {"cell": {"a": 6.108, "c": 8.89}, "sites": [["Pt", "6c", 0.1674, 0.8326, 0], ["Ir", "2b", "1/3", "2/3", 0.2846], ["O", "2a", 0, 0, 0.1088], ["O", "2b", "1/3", "2/3", 0.8908], ["O", "6c", 0.163, 0.837, 0.3846], ["O", "6c", 0.477, 0.523, 0.1317]], "relaxed_in": "r²SCAN", "starting_structure": "a calculated one from the Alexandria database"}, "ground_state": {"method": "r²SCAN", "program": "our DFT code", "energy_above_hull_meV_per_atom": 120, "magnetic_order": "antiferromagnetic"}, "notes_on_the_results": {"notes": ["The remaining notes are on the crystal's structure and ground state.", "Without a U, the gap in r²SCAN of a compound with moments on an open d shell can be several times too narrow."]}, "run_times": {"this_property": ["Our DFT code, r²SCAN single point with Bader charges (24 atoms, 180 k-points, spin-polarised): 43 s on 16 vCPUs (AMD EPYC)."]}}